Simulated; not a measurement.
{"property": "migration barrier of a dopant or an impurity", "host": "AlN", "host_structure": "wurtzite", "guest": "Zn", "defect": "interstitial Zn", "charge": 2, "unpaired_electrons": 0, "choice_of_charge": "A rough first look in r²SCAN tried the charges +2 and 0. This one was taken as the lowest of those over part of the gap. It needn't be the stable one at a given Fermi level.", "definition": "The highest point of the lowest path that was found on which the guest can travel without end in at least one direction, counted from the defect's lowest form (a form is a relaxed local minimum), at a fixed charge and spin. As for diffusion in equilibrium, the path needn't pass through that form, though a guest that starts there has to get out of it first. The guest may take a host atom's site while that atom stays beside it (within 3.3 Å for the lowest form, unless the path has a lower one, and about 4.7 Å on the way, or 0.3 Å more in the larger cell). It leaves out the energy to form the defect, and any trapping at others.", "method": "Plane-wave PAW DFT in our DFT code, on the host's r²SCAN lattice, with the supercell fixed and all atoms free. Forms were relaxed from many starts and joined by climbing-image elastic bands, in r²SCAN at 420 eV, in 96 sites with one mean-value k-point. The search then went on from its low forms and hops in 300 sites with the Γ point. In all it took 78 relaxations and 53 bands in r²SCAN. r²SCAN's barrier is from single points on the deciding structures, at 520 eV with one mean-value k-point. HSE06's adds to each of those the change from r²SCAN to HSE06 in the 96-site cell, where both relaxed the forms and the bands. HSE06 had no search of its own. The barrier has no spin polarisation. Single points at 420 eV, with the searches' k-points, then tested the lowest form and the highest saddle against r²SCAN's triplet and, if that lay under 2.5 eV above, against a start with opposite spins. Warnings about magnetism can come from those. A charged cell has a uniform background, and no correction, which would nearly cancel in a barrier. There is no zero-point, thermal, spin–orbit or added dispersion term.", "known_errors": "Against measured barriers of interstitials, r²SCAN missed 13 in covalent semiconductors, mostly silicon, by 0.11 eV on average (at worst 0.75 too low); 5 of H, Li and He in TiO₂, SnO₂ and In₂O₃ by 0.42 eV on average (at worst 1.15 too low); and 10 loosely measured ones, most in nitrides, by 0.43 eV on average (at worst 1.15 too low). HSE06 did about as well. None was of a halogen or in HfO₂, ZrO₂ or Al₂O₃, and a measured barrier can include trapping or be along a harder direction. The search can miss a lower form or path. A second one, with other random starts and twice the effort, moved 3 of 97 barriers by over 0.1 eV. VASP, on the same structures, came within 0.02 eV of 18 r²SCAN barriers of closed-shell defects in hosts with a gap, on average, and 0.11 at worst.", "migration_barrier_eV": {"r2SCAN": 0.79, "HSE06": 0.84}, "r2SCAN_barrier_is_for_travel": "within the (0 0 1) plane", "directions": {"about": "These are r²SCAN's as relaxed, and those by extent count from form A. Directions and planes are in the conventional cell, and stand for their equivalents, which together may span more dimensions than one path does. All but the lowest had a lighter search, and so are upper bounds.", "r2SCAN_barriers_by_extent_of_travel_eV": {"within the (0 0 1) plane": 0.78, "in all three dimensions": 1.51}}, "path": {"about": "Structures and energies here are r²SCAN's as relaxed, before the final single points, and energies count from form A. A letter stands for all of a form's copies by symmetry, and a hop may be taken either way. Up to five of the lowest forms are listed, with those on the path. Other atoms than those named may lie well off their sites.", "forms": {"A": {"r2SCAN_energy_eV": 0.0, "is": "Zn between the sites. Nearest to the guest are 1 N at 1.88 Å, 4 N at 2.20 to 2.22 Å and 1 Al at 2.34 Å."}, "B": {"r2SCAN_energy_eV": 0.06, "is": "Zn between the sites. Nearest to the guest are 3 N at 1.98 Å, 6 Al at 2.30 to 2.47 Å and at least 3 N at 2.39 Å."}, "C": {"r2SCAN_energy_eV": 0.6, "is": "Zn 0.6 Å from a site of Al, with a displaced Al atom 2.3 Å from it. Nearest to the guest are 3 N at 1.82 to 2.02 Å."}, "D": {"r2SCAN_energy_eV": 0.77, "is": "Zn 0.4 Å from a site of Al, with a displaced Al atom 2.3 Å from it. Nearest to the guest are 4 N at 1.84 to 2.18 Å."}, "E": {"r2SCAN_energy_eV": 0.94, "is": "Zn 0.3 Å from a site of Al, with a displaced Al atom 2.5 Å from it. Nearest to the guest are 2 N at 1.90 Å and 2 N at 2.23 Å."}}, "hops": [{"hop": 1, "between": ["A", "B"], "largest_moves": "Al by 0.8 Å and Zn by 0.5 Å", "r2SCAN_energies_along_it_eV": [0.0, 0.07, 0.17, 0.12, 0.06]}, {"hop": 2, "between": ["A", "A"], "largest_moves": "Zn by 2.3 Å", "r2SCAN_energies_along_it_eV": [0.0, 0.38, 0.78, 0.6, 0.17, 0.0], "is_the_highest": true}], "a_sequence_of_hops_that_repeats": [1, 1, 2], "at_the_highest_saddle": "Nearest to the guest are 2 N at 1.76 to 1.85 Å and 1 Al at 2.20 Å."}, "r2SCAN_as_relaxed_by_sites_in_the_supercell_eV": {"96": 0.69, "300": 0.78, "96, for the larger cell's form and saddle": 0.69}, "structures": {"about": "The cells are the host's r²SCAN ones. The atoms are those within 4.5 Å of the guest, in Å from it, as r²SCAN relaxed them. The saddle needn't lie beside the lowest form.", "space_group": "P6_3mc (186)", "conventional_cell_ang": [[3.107, 0.0, 0.0], [-1.553, 2.69, 0.0], [0.0, 0.0, 4.978]], "supercell_ang": [[0.0, 0.0, 14.935], [15.533, 0.0, 0.0], [-7.767, 13.452, 0.0]], "lowest_form": ["Zn 0.00 0.00 0.00", "N 1.14 -0.66 1.34", "N 1.12 1.13 -1.53", "N -0.42 -1.53 -1.53", "N -0.36 1.96 0.97", "N -1.88 -0.67 0.97", "Al 1.27 -0.73 -1.82", "Al -0.45 2.15 -0.99", "Al -2.09 -0.69 -0.99", "Al -0.40 -1.66 1.78", "Al 1.24 1.18 1.78", "N -1.96 1.13 -1.50", "Al -1.97 1.14 1.64", "Al 2.71 2.02 -0.87", "Al -0.39 -3.36 -0.87", "N 2.72 2.02 1.03", "N -0.39 -3.36 1.03", "Al 2.73 -1.57 1.64", "N 2.81 -1.62 -1.59", "Al 1.15 1.24 -3.48", "Al -0.50 -1.61 -3.48", "N -0.42 -1.59 3.62", "N 1.17 1.16 3.62", "N 1.18 -0.68 -3.81", "Al -1.98 1.14 -3.41", "Al -3.50 -1.57 1.60", "Al -0.39 3.82 1.60", "N -3.50 2.02 1.01", "N -1.94 1.12 3.52", "Al -3.53 2.04 -0.89", "N -0.40 3.88 -1.51", "N -3.57 -1.59 -1.51", "Al 1.17 -0.68 4.12", "Al 2.72 -3.37 -0.89", "Al 4.28 -0.67 -0.89", "N 4.26 -0.67 1.01", "N 2.71 -3.35 1.01", "N -1.99 -0.66 -3.98", "N -0.43 2.05 -3.98"], "highest_saddle": ["Zn 0.00 0.00 0.00", "N 0.00 0.74 1.60", "N 0.00 -1.02 -1.55", "Al 0.00 0.94 -1.99", "Al 0.00 -1.17 1.99", "N 1.51 -1.89 1.07", "N -1.51 -1.89 1.07", "Al 1.61 -1.97 -0.86", "Al -1.61 -1.97 -0.86", "N 1.60 1.70 -1.56", "N -1.60 1.70 -1.56", "Al 1.60 1.70 1.78", "Al -1.60 1.70 1.78", "Al 3.11 0.78 -0.85", "Al -3.11 0.78 -0.85", "N 3.08 0.78 1.06", "N -3.08 0.78 1.06", "N 3.10 -1.02 -1.44", "N -3.10 -1.02 -1.44", "Al 3.10 -1.01 1.67", "Al -3.10 -1.01 1.67", "Al 0.00 -1.13 -3.51", "Al 1.55 3.47 -0.84", "Al -1.55 3.47 -0.84", "N -1.55 3.44 1.06", "N 1.55 3.44 1.06", "N 0.00 0.81 -3.85", "N 0.00 -1.08 3.79", "Al 0.00 0.79 4.18", "N -1.55 -3.72 -1.43", "N 1.55 -3.72 -1.43", "Al 1.74 1.77 -3.51", "Al -1.74 1.77 -3.51", "N -1.59 1.69 3.66", "N 1.59 1.69 3.66", "Al -1.56 -3.73 1.66", "Al 1.56 -3.73 1.66"]}, "warnings_in_any_run_including_those_set_aside": {"cutoff_below_recommended": "The cutoff of 420 eV is below the recommended 500 eV.", "neb_end_point": "The first end point is at least 0.487 eV higher than another geometry on the same side of the energy maximum, so the barrier from this end point is underestimated.", "lost_moment": "An atom or the cell lost its initial magnetic moment."}, "run_times": ["a first look at one charge, with several r²SCAN relaxations side by side, in our DFT code (97 atoms): 111 s on 16 vCPUs (AMD EPYC).", "a stretch of the search, which is many r²SCAN relaxations and elastic bands, in our DFT code, 3 runs (97 to 301 atoms): 685 to 1,859 s each on 16 vCPUs (AMD EPYC).", "r²SCAN single point, in our DFT code, 2 runs (97 atoms): 13 to 15 s each on 16 vCPUs (AMD EPYC).", "r²SCAN single point, at the higher cutoff and on the finer mesh, in our DFT code, 3 runs (301 atoms): 46 to 62 s each on 16 vCPUs (AMD EPYC).", "relaxations in r²SCAN and then in HSE06, in our DFT code, 2 runs (97 atoms): 48 to 59 s each on 16 vCPUs (AMD EPYC).", "elastic bands in r²SCAN and then in HSE06, with their ends' relaxations, in our DFT code (97 atoms): 202 s on 16 vCPUs (AMD EPYC).", "HSE06 single point, in our DFT code (97 atoms): 34 s on 16 vCPUs (AMD EPYC).", "r²SCAN single points that test a closed shell against spin-polarised states, in our DFT code, 3 runs (97 to 301 atoms): 35 to 140 s each on 16 vCPUs (AMD EPYC)."]}